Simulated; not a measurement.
{"material": "amorphous SiO₂/largely crystalline HfO₂ with an oxide layer of 50% Tb and 50% Zr", "family": "dipole layers between amorphous silica and largely crystalline hafnia", "design": {"dopant": "Zr", "codopant": "Tb", "share": 50}, "added_cations_1e14_per_cm2": {"Tb": 3.63, "Zr": 3.63}, "method": "Learned potentials made this structure. NEP89 quenched the two films, and PET-MAD relaxed them, and then, with every mass set to 25 u, melted the middle of the stack at 5000 K, held it at 3200 K for 4.5 ps, cooled it to 1400 K in 9 ps and then to 100 K, and relaxed it. r²SCAN in our DFT code at 500 eV (PAW, Γ point, dipole correction) then relaxed it for up to 12 steps, towards 0.12 eV/Å. Atoms tagged 0 stayed where the potentials put them, and those tagged 2 moved as one body. The undoped stacks' and crystalline oxides' values were calculated beforehand in our DFT code, with the same PAW files. A threshold shift is the vacuum step of a blank, which is the same stack with a layer of HfO₂, less this stack's. The learned potential is poor for open 4f shells, so it melted Y in place of Tb, and only the DFT relaxation tells the two apart. There Tb is trivalent, with its 4f electrons held in the core, so their levels are left out of the gap.", "check_against_measurements": "This method missed its check: for six elements, differences between mean shifts were 0.32 V off, where 0.25 was allowed and predicting no change gives 0.44. That supports a large change's direction, and not its size. The other quantities are unchecked. No measured shift was compared for Tb. No measured shift was compared for Zr.", "limits": "There is no silicon channel, gate metal or fixed charge, and the layer was put at the interface by hand. The potentials have no explicit long-range electrostatics. PET-MAD's energies favour large dipoles more than r²SCAN's do, so it probably exaggerates differences between layers. The slab's free faces can set its gap. The melt's height is fixed by an assumed volume for each oxide, which the added thickness mostly repeats.", "note": "This is one small glass. Its step scatters from glass to glass by 0.6 to 1.2 V, depending on the layer, so only the mean of many is a prediction. A state's shares are as our DFT code divides it among the atoms, and another division would give other shares.", "caution": "Some of these results are doubtful; see the notes after them.", "zero_of_the_shifts": "The blank only adds HfO₂ to HfO₂, which should shift nothing, yet its vacuum step lies 0.26 ± 0.05 V from that of the stack with no layer, for an unknown cause. So the zero of these shifts is unsure by about that much, and those from the blank were mostly more negative than the measured ones.", "threshold_shift_of_all_cells_V": {"mean": -0.348, "standard_error": 0.06, "cells": 125, "mean_from_the_stack_with_no_layer": -0.085}, "r2SCAN": {"vacuum_step_hafnia_less_silica_eV": -0.7, "slab_gap_eV": 3.715, "highest_filled_state_shares": {"O": 0.95, "Si": 0.0, "Hf": 0.05, "Tb": 0.0, "Zr": 0.0}, "lowest_empty_state_shares": {"O": 0.35, "Si": 0.01, "Hf": 0.06, "Tb": 0.01, "Zr": 0.57}, "threshold_shift_V": -0.216, "largest_force_left_eV_per_angstrom": 0.1, "dopants": {"Tb": {"effective_coordination_number": 5.18, "oxygen_bond_angstrom": 2.283, "share_of_its_oxygens_on_Si": 0.47, "share_of_its_oxygens_on_Hf": 0.47}, "Zr": {"effective_coordination_number": 4.95, "oxygen_bond_angstrom": 2.065, "share_of_its_oxygens_on_Si": 0.41, "share_of_its_oxygens_on_Hf": 0.47}}, "Si_O_Si_bridges": 41, "oxygens_on_one_Si": 14, "O_O_bonds": 0}, "structure_from_the_learned_potentials": {"cell_angstrom": [10.5, 10.5, 30.0], "elements": "O O O O O O O O O O Si O O Si O Si O Si Si Si O O Si O Si Si O O O O O O O O O Si Si Si Si O O O O Si Si Si Si O O O O O O Si O Si Si Si O Si Si O O O Si O O O O O O O O O Hf O O Hf O O O O Hf Hf O Hf Hf O O O O O O O Hf Hf Hf O O O Hf O O O O Hf O O O O O Hf Hf O O O O Hf O O O Hf Hf O O Hf Hf O O O Hf O Hf O O Hf Hf O Hf O Hf O O O Tb O O Tb Zr O O O Tb Zr O O Zr Zr O O O O Tb O O O", "tags": "1111110101100110011011001100011111101000000011001010110101000101010000002122121222221111211211111221122111122212122222112121221122222111112122111111111111111111111111", "positions_angstrom": [[4.972, 8.059, 13.281], [7.574, 8.862, 12.625], [10.256, 8.214, 12.839], [0.659, 0.447, 10.723], [10.127, 4.886, 11.188], [2.805, 1.55, 11.314], [4.453, 9.65, 7.11], [1.283, 9.91, 14.2], [8.537, 1.467, 6.661], [8.624, 6.924, 11.21], [3.814, 7.13, 12.658], [7.376, 3.233, 5.348], [0.946, 4.693, 7.35], [4.594, 4.414, 13.492], [6.105, 0.12, 10.963], [6.876, 3.673, 9.272], [5.668, 2.308, 6.873], [5.109, 9.13, 17.516], [1.366, 1.954, 10.683], [7.638, 4.477, 6.389], [7.58, 4.673, 10.332], [6.972, 2.126, 9.726], [7.037, 1.801, 6.134], [3.736, 7.984, 9.169], [3.505, 1.914, 12.743], [10.014, 10.17, 9.868], [4.227, 7.091, 6.762], [0.634, 2.072, 6.942], [2.06, 8.692, 7.243], [1.316, 7.502, 14.949], [4.63, 3.641, 14.945], [4.333, 6.591, 11.199], [5.405, 2.404, 17.232], [0.547, 2.662, 11.95], [8.178, 6.799, 13.88], [10.15, 5.696, 7.374], [8.755, 7.697, 12.636], [1.544, 3.213, 7.679], [5.978, 0.838, 9.52], [6.539, 0.26, 5.756], [0.088, 8.867, 9.076], [5.784, 6.479, 8.739], [7.687, 3.846, 7.887], [4.573, 2.698, 7.999], [7.124, 9.371, 11.127], [5.025, 7.306, 9.919], [0.469, 8.68, 7.494], [9.09, 5.178, 6.249], [6.262, 8.208, 10.429], [5.279, 3.87, 8.914], [2.397, 7.915, 12.588], [10.352, 9.984, 6.718], [3.718, 5.795, 13.64], [1.202, 8.394, 13.61], [9.738, 0.863, 8.848], [10.495, 4.107, 12.545], [5.798, 6.813, 7.132], [8.944, 5.575, 10.36], [4.536, 1.378, 8.955], [9.944, 0.983, 7.248], [3.575, 8.362, 7.58], [8.615, 9.749, 10.559], [6.461, 5.6, 6.302], [3.959, 3.455, 12.397], [6.073, 9.755, 6.973], [5.113, 7.654, 18.199], [9.519, 5.755, 8.867], [6.605, 8.215, 6.821], [3.15, 3.108, 7.339], [6.627, 10.364, 8.389], [1.504, 2.949, 9.267], [10.481, 7.232, 6.977], [4.708, 1.315, 22.834], [5.114, 5.127, 18.835], [1.206, 8.036, 24.224], [1.203, 9.29, 22.641], [7.96, 7.89, 18.416], [6.455, 5.451, 23.123], [9.928, 2.663, 21.034], [1.208, 6.564, 22.836], [6.454, 4.077, 24.594], [8.202, 9.292, 22.641], [9.955, 5.453, 23.124], [4.708, 2.784, 24.225], [4.725, 9.091, 15.951], [1.057, 4.077, 20.504], [10.084, 1.284, 19.564], [9.967, 5.236, 21.02], [8.205, 6.567, 22.834], [1.15, 5.391, 18.931], [9.351, 3.122, 18.755], [1.209, 4.038, 22.644], [6.19, 6.062, 15.64], [6.022, 0.111, 20.717], [9.776, 6.856, 18.43], [1.204, 9.087, 20.567], [2.787, 1.012, 18.891], [2.957, 1.637, 24.651], [2.955, 4.078, 24.602], [1.429, 2.412, 19.362], [8.395, 4.002, 20.488], [9.951, 1.638, 24.651], [2.958, 6.888, 24.652], [10.047, 8.402, 17.188], [1.08, 10.306, 18.871], [4.933, 3.894, 20.509], [6.428, 10.078, 17.624], [6.455, 9.328, 24.599], [8.206, 1.32, 22.825], [4.706, 6.566, 22.832], [2.923, 10.457, 20.9], [9.953, 0.202, 23.125], [6.239, 1.141, 19.062], [6.454, 6.886, 24.651], [9.956, 6.888, 24.65], [4.712, 9.291, 22.639], [4.703, 4.039, 22.643], [2.955, 0.202, 23.124], [2.177, 7.587, 17.564], [6.09, 7.792, 20.761], [1.205, 1.315, 22.841], [4.616, 9.055, 20.602], [4.707, 8.036, 24.223], [10.173, 10.451, 21.024], [2.956, 9.329, 24.593], [8.206, 2.786, 24.22], [9.36, 3.88, 16.968], [6.766, 2.815, 20.05], [8.206, 4.044, 22.638], [6.46, 1.635, 24.648], [8.205, 8.036, 24.225], [9.954, 4.08, 24.595], [6.458, 0.199, 23.123], [10.042, 5.688, 16.676], [4.305, 2.19, 19.645], [2.952, 6.292, 18.698], [6.615, 6.668, 19.309], [3.365, 5.09, 16.934], [1.206, 2.788, 24.228], [4.27, 10.004, 18.658], [2.956, 5.45, 23.128], [9.951, 9.329, 24.596], [2.684, 0.787, 16.885], [3.04, 4.804, 20.755], [4.287, 1.331, 15.457], [8.329, 0.687, 18.706], [6.559, 5.178, 20.979], [1.521, 5.402, 15.528], [7.644, 4.882, 14.282], [2.508, 1.97, 14.073], [7.574, 9.158, 15.451], [4.704, 1.047, 13.362], [0.47, 1.508, 14.572], [6.232, 7.934, 14.794], [9.125, 3.787, 13.419], [1.013, 4.826, 13.516], [8.526, 9.711, 17.108], [5.257, 4.378, 16.771], [9.984, 0.372, 16.224], [8.252, 5.399, 18.891], [2.979, 7.807, 20.247], [0.36, 3.233, 15.92], [1.364, 9.314, 16.502], [0.005, 7.716, 20.007], [6.13, 4.73, 13.095], [7.587, 3.857, 16.026]]}, "structure_after_r2SCAN": {"cell_angstrom": [10.5, 10.5, 30.0], "elements": "O O O O O O O O O O Si O O Si O Si O Si Si Si O O Si O Si Si O O O O O O O O O Si Si Si Si O O O O Si Si Si Si O O O O O O Si O Si Si Si O Si Si O O O Si O O O O O O O O O Hf O O Hf O O O O Hf Hf O Hf Hf O O O O O O O Hf Hf Hf O O O Hf O O O O Hf O O O O O Hf Hf O O O O Hf O O O Hf Hf O O Hf Hf O O O Hf O Hf O O Hf Hf O Hf O Hf O O O Tb O O Tb Zr O O O Tb Zr O O Zr Zr O O O O Tb O O O", "tags": "1111110101100110011011001100011111101000000011001010110101000101010000002122121222221111211211111221122111122212122222112121221122222111112122111111111111111111111111", "positions_angstrom": [[5.028, 8.101, 13.208], [7.615, 8.809, 12.604], [10.345, 8.303, 12.723], [0.698, 0.451, 10.702], [10.144, 4.865, 11.147], [2.871, 1.573, 11.243], [4.453, 9.65, 7.11], [1.465, 9.993, 13.998], [8.537, 1.467, 6.661], [8.687, 6.958, 11.123], [3.878, 7.164, 12.604], [7.376, 3.233, 5.348], [0.946, 4.693, 7.35], [4.731, 4.498, 13.318], [6.129, 0.102, 10.949], [6.876, 3.673, 9.272], [5.668, 2.308, 6.873], [5.502, 9.268, 17.297], [1.413, 1.951, 10.662], [7.638, 4.477, 6.389], [7.596, 4.668, 10.324], [6.971, 2.126, 9.722], [7.037, 1.801, 6.134], [3.736, 7.984, 9.169], [3.649, 1.998, 12.613], [10.036, 10.175, 9.871], [4.227, 7.091, 6.762], [0.634, 2.072, 6.942], [2.06, 8.692, 7.243], [1.471, 7.591, 14.801], [4.974, 3.685, 14.732], [4.385, 6.56, 11.171], [5.703, 2.434, 17.04], [0.623, 2.654, 11.94], [8.388, 6.736, 13.759], [10.15, 5.696, 7.374], [8.878, 7.701, 12.549], [1.544, 3.213, 7.679], [5.978, 0.838, 9.52], [6.539, 0.26, 5.756], [0.088, 8.867, 9.076], [5.784, 6.479, 8.739], [7.687, 3.846, 7.887], [4.573, 2.698, 7.999], [7.146, 9.357, 11.108], [5.036, 7.31, 9.908], [0.469, 8.68, 7.494], [9.09, 5.178, 6.249], [6.288, 8.203, 10.403], [5.279, 3.87, 8.914], [2.468, 7.935, 12.428], [10.352, 9.984, 6.718], [3.781, 5.824, 13.595], [1.315, 8.473, 13.466], [9.738, 0.863, 8.848], [10.563, 4.114, 12.499], [5.798, 6.813, 7.132], [8.957, 5.564, 10.344], [4.536, 1.378, 8.955], [9.944, 0.983, 7.248], [3.575, 8.362, 7.58], [8.642, 9.763, 10.582], [6.461, 5.6, 6.302], [4.029, 3.553, 12.243], [6.073, 9.755, 6.973], [5.576, 7.759, 17.881], [9.519, 5.755, 8.867], [6.605, 8.215, 6.821], [3.15, 3.108, 7.339], [6.627, 10.364, 8.389], [1.504, 2.949, 9.267], [10.481, 7.232, 6.977], [5.148, 1.421, 22.61], [5.486, 5.236, 18.612], [1.646, 8.142, 23.999], [1.643, 9.396, 22.416], [8.376, 7.994, 18.307], [6.894, 5.557, 22.899], [10.36, 2.767, 20.81], [1.648, 6.67, 22.611], [6.894, 4.183, 24.369], [8.642, 9.398, 22.416], [10.395, 5.559, 22.899], [5.147, 2.89, 24.001], [5.055, 9.323, 15.741], [1.479, 4.185, 20.29], [10.505, 1.383, 19.335], [10.373, 5.342, 20.774], [8.645, 6.673, 22.609], [1.554, 5.53, 18.744], [9.73, 3.199, 18.546], [1.648, 4.144, 22.419], [6.342, 6.127, 15.411], [6.447, 0.208, 20.499], [10.192, 6.95, 18.332], [1.639, 9.216, 20.357], [3.202, 1.146, 18.682], [3.397, 1.743, 24.427], [3.395, 4.184, 24.377], [1.845, 2.537, 19.141], [8.812, 4.088, 20.276], [10.39, 1.744, 24.426], [3.397, 6.994, 24.427], [10.476, 8.527, 17.158], [1.514, 10.421, 18.666], [5.35, 4.006, 20.304], [6.818, 10.211, 17.403], [6.895, 9.434, 24.374], [8.646, 1.426, 22.6], [5.145, 6.672, 22.608], [3.356, 10.586, 20.688], [10.393, 0.308, 22.9], [6.651, 1.249, 18.863], [6.894, 6.992, 24.426], [10.395, 6.994, 24.425], [5.151, 9.397, 22.414], [5.142, 4.145, 22.418], [3.395, 0.308, 22.899], [2.646, 7.664, 17.292], [6.459, 7.878, 20.515], [1.644, 1.421, 22.616], [5.024, 9.177, 20.396], [5.147, 8.142, 23.999], [10.609, 10.574, 20.806], [3.396, 9.435, 24.368], [8.645, 2.892, 23.995], [9.575, 4.095, 16.838], [7.168, 2.932, 19.831], [8.645, 4.15, 22.413], [6.9, 1.741, 24.424], [8.644, 8.142, 24.0], [10.394, 4.186, 24.37], [6.898, 0.305, 22.898], [10.408, 5.84, 16.568], [4.713, 2.299, 19.48], [3.355, 6.394, 18.487], [7.001, 6.765, 19.076], [3.652, 5.098, 16.775], [1.645, 2.894, 24.003], [4.665, 10.108, 18.448], [3.396, 5.556, 22.904], [10.39, 9.435, 24.371], [3.023, 0.897, 16.695], [3.462, 4.921, 20.547], [4.63, 1.33, 15.268], [8.721, 0.766, 18.544], [6.984, 5.29, 20.748], [1.795, 5.478, 15.385], [7.694, 4.883, 14.109], [2.749, 2.041, 13.997], [7.911, 9.027, 15.368], [4.914, 1.169, 13.117], [0.669, 1.627, 14.44], [6.446, 7.994, 14.624], [9.215, 3.744, 13.372], [1.108, 4.854, 13.408], [8.884, 9.744, 16.978], [5.529, 4.41, 16.604], [10.284, 0.427, 16.077], [8.64, 5.462, 18.638], [3.405, 7.934, 19.996], [0.536, 3.358, 15.798], [1.737, 9.42, 16.317], [0.462, 7.812, 19.89], [6.218, 4.908, 12.831], [7.77, 4.014, 15.936]]}, "notes_on_the_results": {"known_limit": "Where our DFT code holds a lanthanide's 4f shell in the core, it uses pslibrary's PAW files with an added f projector. That projector was set by agreement with VASP, so a repeat in VASP isn't wholly independent. "}, "run_times": ["melt and quench of 2 cells with the learned potential PET-MAD, 64 runs (166 atoms): 2,493 to 5,575 s each on 4 vCPUs (AMD EPYC, Intel Xeon).", "r²SCAN relaxation in our DFT code, 127 runs (166 atoms): 112 to 939 s each on 16 vCPUs (AMD EPYC, Intel Xeon).", "HSE06 single point in our DFT code, 4 runs (166 atoms): 434 to 899 s each on 16 vCPUs (AMD EPYC, Intel Xeon)."]}